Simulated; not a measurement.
{"formula": "NaOsO3", "space_group": "Pnma", "property": "relaxed structure and ground state", "method": {"name": "revPBE", "program": "dft", "in_general": "The crystal is relaxed with density functional theory in a plane-wave PAW code, using revPBE, a GGA functional, with spin. DFT starts from a learned potential's guess (PET-MAD or PET-OMat) where that lies near the starting structure, and from the starting structure too where the guess goes far. A few collinear magnetic orders are tried wherever a moment survives, and the relaxation keeps the starting symmetry unless such an order lowers it. All this is at 0 K, for perfectly ordered crystals, without zero-point energy, spin–orbit coupling, a Hubbard U or long-range dispersion forces."}, "values": {"volume_Å3_per_atom": 11.37, "density_g_per_cm3": 7.63, "formation_energy_eV_per_atom": -1.11, "band_gap_eV": 0.18, "least_direct_gap_eV": 0.25, "magnetic_order": "antiferromagnetic", "net_spin_moment_μB_per_formula_unit": 0.0, "largest_atomic_spin_moment_μB": 0.82}, "structure": {"cell": {"a": 5.456, "b": 7.688, "c": 5.42}, "sites": [["Na", "4c", 0.0276, 0.25, 0.4937], ["Os", "4a", 0, 0, 0], ["O", "4c", 0.4923, 0.25, 0.5735], ["O", "8d", 0.2146, 0.537, 0.7137]], "relaxed_in": "revPBE", "starting_structure": "a calculated one from the Materials Project", "before_relaxation": {"space_group": "Pnma", "cell": {"a": 5.4, "b": 7.564, "c": 5.301}, "sites": [["Na", "4c", 0.0426, 0.25, 0.4888], ["Os", "4a", 0, 0, 0], ["O", "4c", 0.4769, 0.25, 0.5874], ["O", "8d", 0.2069, 0.5451, 0.7044]]}}, "notes_on_the_results": {"notes": ["Relaxed NaOsO₃: space group Pnma, 20 atoms in the primitive cell, 11.37 Å³ per atom, 7.63 g/cm³", "Neighbours: Na has 9 O at 2.35 to 2.95 Å [1 more O at 3.08 Å]. Os has 6 O at 1.96 Å [OsO₆ octahedron]. O1 has 2 Os at 1.96 Å (156° apart) and 3 Na (1 at 2.35, 1 at 2.57 and 1 at 2.95 Å). O2 has 2 Os at 1.96 Å (157° apart) and 3 Na (1 at 2.39, 1 at 2.64 and 1 at 2.71 Å). The shortest Na–Os distance is 3.22 Å, Na–Na 3.80 Å and Os–Os 3.84 Å.", "Formation energy: −1.110 eV per atom, from bcc Na (space group Im-3m), hcp Os (space group P6_3/mmc) and O₂ molecules.", "Magnetism: antiferromagnetic, with no net moment. Spins are opposed in all of the Os–Os pairs at 3.84 Å and in none at 5.42 Å. The spins form alternating (110) layers, 2.2 Å apart. The pairs that O bridges at over 140° are Os–O–Os at 3.84 Å (156 to 157°), all opposed. The moments within atomic spheres, whose radii are about 0.4 of each atom's shortest bond and so grow with it, are Os ±0.82 μB.", "This is the lowest state found from 19 collinear starts. On the structure relaxed from parallel spins, rougher runs with fewer k-points give the states these energies in meV per Os, by the share of Os–Os pairs that are opposed: this order (all at 3.84 Å and none at 5.43 Å), −80; 5/6 at 3.84 Å and 2/5 at 5.43 Å, −20; 2/3 at 3.84 Å and 4/5 at 5.43 Å (0.5 μB on Os), −15.4; 2/3 at 3.84 Å and 3/5 at 5.43 Å (0.5 μB on Os), −13.1; parallel (0.2 μB on Os), 0. With each relaxed and with the full k-points, this state lies 78 meV per Os below the state without moments. The list leaves out further states, from −11.0 up.", "Band gap (revPBE): 0.18 eV, indirect, from a point near k = (0.02, 0.22, 0.22) to a point near k = (0.01, 0.46, 0.03). The least direct gap is 0.25 eV, at a point near k = (0.26, 0.03, 0.26). Here k is in the reciprocal axes of the conventional cell."]}, "run_times": {"this_calculation": ["revPBE single point, 14 runs (20 atoms): from 7 s (90 k-points, light settings) to 21 s (96 k-points, spin-polarised, light settings) on 4 vCPUs (AMD EPYC), summing to 3.1 min.", "revPBE single point, 15 runs (spin-polarised): from 12 s (40 atoms, 48 k-points, light settings) to 26 s (40 atoms, 50 k-points, light settings) on 16 vCPUs, summing to 4.2 min.", "revPBE relaxation, 10 runs (spin-polarised): from 8 s (20 atoms, 90 k-points, 5 steps) to 72 s (20 atoms, 392 k-points, 6 steps) on 16 vCPUs, summing to 6.5 min.", "revPBE single point (20 atoms, 90 k-points, spin-polarised, light settings): 30 s on 16 vCPUs (Intel Xeon).", "revPBE single point with band energies, 4 runs (20 atoms, 200 k-points, spin-polarised): from 9 s (bands at 10 k-points) to 25 s (bands at 182 k-points) on 16 vCPUs, summing to 57 s.", "Together these used 3.5 vCPU-hours."]}}